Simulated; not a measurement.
{"formula": "WB4", "space_group": "P6_3/mmc", "property": "the elastic constants, and the bulk, shear and Young's moduli", "method": {"name": "small strains, starting from the crystal as relaxed in BEEF-vdW", "program": "VASP 6.6.1", "run_in": "BEEF-vdW", "as_run": ["VASP strained the relaxed crystal, in BEEF-vdW."], "in_general": "The cell is strained slightly along each independent direction, its atoms are relaxed, and the elastic constants are read from the stresses, in the ground state's own method and magnetic order. The moduli are Hill's means for a dense polycrystal at 0 K. They say how a perfect crystal gives at first, and nothing of when it yields or breaks. Our DFT code, VASP or ABINIT gives the forces and stresses, and our own scripts fit the constants to them. Outside our DFT code they also relax the atoms, and they correct VASP's stress for its cutoff.", "caveats": ["Two compounds called WB₄ have this group. This is the stoichiometric one, made under high pressure, and a model of the usual one, which is about WB₄.₂, is calculated apart."]}, "notes": ["VASP strained the relaxed crystal, in BEEF-vdW."], "structure": {"cell": {"a": 2.956, "c": 11.01}, "sites": [["W", "2c", "1/3", "2/3", 0.25], ["B", "4f", "1/3", "2/3", 0.0459], ["B", "4f", "1/3", "2/3", 0.6108]], "relaxed_in": "BEEF-vdW", "starting_structure": "a calculated one from the Open Quantum Materials Database"}, "values": {"bulk_modulus_in_GPa": 294, "shear_modulus_in_GPa": 210, "Young's_modulus_in_GPa": 509}, "notes_on_the_results": {"notes": ["Elastic constants in GPa (atoms relaxed under strains of about 2%, x along a and y in the plane of a and b): C₁₁ = 556, C₁₂ = 117, C₁₃ = 100, C₃₃ = 964, C₄₄ = 152.", "A polycrystal, by Hill's mean: bulk modulus 294 GPa, shear modulus 210 GPa, Young's modulus 509 GPa, Poisson's ratio 0.21."]}, "run_times": {"this_calculation": ["The learned potential PET-OMat, finite-difference Hessian to precondition DFT's relaxation, 4 runs (10 atoms): 7 s each on 4 vCPUs (AMD EPYC), summing to 28 s.", "VASP, BEEF-vdW relaxation in a fixed cell for the elastic constants, 4 runs (10 atoms, 2,166 k-points): from 4.7 min (3 steps) to 12 min (5 steps) on 16 vCPUs (AMD EPYC), summing to 31 min.", "Together these used 8.4 vCPU-hours."]}}